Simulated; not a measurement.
{"material": "amorphous SiO₂/largely crystalline HfO₂ with an oxide layer of 75% Ga and 25% Al", "family": "dipole layers between amorphous silica and largely crystalline hafnia", "design": {"dopant": "Al", "codopant": "Ga", "share": 75}, "added_cations_1e14_per_cm2": {"Al": 1.81, "Ga": 5.44}, "method": "Learned potentials made this structure. NEP89 quenched the two films, and PET-MAD relaxed them, and then, with every mass set to 25 u, melted the middle of the stack at 5000 K, held it at 3200 K for 4.5 ps, cooled it to 1400 K in 9 ps and then to 100 K, and relaxed it. r²SCAN at 500 eV (PAW, Γ point, dipole correction) then relaxed it for up to 12 steps, towards 0.12 eV/Å. Atoms tagged 0 stayed where the potentials put them, and those tagged 2 moved as one body. The undoped stacks' and crystalline oxides' values were calculated beforehand in the DFT code, with the same PAW files. A threshold shift is the vacuum step of a blank, which is the same stack with a layer of HfO₂, less this stack's.", "check_against_measurements": "This method missed its check: for six elements, differences between mean shifts were 0.32 V off, where 0.25 was allowed and predicting no change gives 0.44. That supports a large change's direction, and not its size. The other quantities are unchecked. Measured with Al alone, in other stacks: +40 mV for each 10¹⁴/cm² (Suarez-Segovia et al., IEEE Electron Device Letters), and +0.12 V for 0.56 nm of its oxide (Zheng et al., IEEE Transactions on Electron Devices, 2022). No measured shift was compared for Ga.", "limits": "There is no silicon channel, gate metal or fixed charge, and the layer was put at the interface by hand. The potentials have no explicit long-range electrostatics. PET-MAD's energies favour large dipoles more than r²SCAN's do, so it probably exaggerates differences between layers. The slab's free faces can set its gap. The melt's height is fixed by an assumed volume for each oxide, which the added thickness mostly repeats.", "note": "This is one small glass. Its step scatters from glass to glass by 0.6 to 1.2 V, depending on the layer, so only the mean of many is a prediction. A state's shares are as the DFT code divides it among the atoms, and another division would give other shares.", "zero_of_the_shifts": "The blank only adds HfO₂ to HfO₂, which should shift nothing, yet its vacuum step lies 0.26 ± 0.05 V from that of the stack with no layer, for an unknown cause. So the zero of these shifts is unsure by about that much, and those from the blank were mostly more negative than the measured ones.", "threshold_shift_of_all_cells_V": {"mean": 0.098, "standard_error": 0.073, "cells": 128, "mean_from_the_stack_with_no_layer": 0.363}, "r2SCAN": {"vacuum_step_hafnia_less_silica_eV": -2.263, "slab_gap_eV": 3.995, "highest_filled_state_shares": {"O": 0.95, "Si": 0.03, "Hf": 0.0, "Ga": 0.01, "Al": 0.01}, "lowest_empty_state_shares": {"O": 0.43, "Si": 0.0, "Hf": 0.48, "Ga": 0.09, "Al": 0.0}, "threshold_shift_V": 0.368, "largest_force_left_eV_per_angstrom": 0.099, "dopants": {"Al": {"effective_coordination_number": 3.64, "oxygen_bond_angstrom": 1.761, "share_of_its_oxygens_on_Si": 0.71, "share_of_its_oxygens_on_Hf": 0.29}, "Ga": {"effective_coordination_number": 4.35, "oxygen_bond_angstrom": 1.884, "share_of_its_oxygens_on_Si": 0.23, "share_of_its_oxygens_on_Hf": 0.77}}, "Si_O_Si_bridges": 40, "oxygens_on_one_Si": 16, "O_O_bonds": 0}, "structure_from_the_learned_potentials": {"cell_angstrom": [10.5, 10.5, 29.0], "elements": "O O O O Si Si O Si Si Si Si O O Si O O O O Si O O O Si O O O Si Si O Si Si Si Si O O O O Si O O O Si O Si O O O O Si O O O O O O Si Si O Si O O O O O Si O O O O Si O O Hf O O O O O O O O O O O O O O Hf O Hf O Hf O O Hf O O O O O Hf Hf O Hf O O O O O Hf O Hf Hf Hf O Hf O Hf O Hf O O O O O O Hf Hf Hf O Hf O O O Hf Hf Hf O O O O Hf Hf O Ga O O O Al O Ga Ga O O Ga O O O Ga Al O O O Ga", "tags": "11100110101111110100100100100100010101110111101110000011010011101010010111211112112221122211221212112121222222211222121212121112221211212112111211111111111111111111", "positions_angstrom": [[0.688, 3.462, 13.815], [9.16, 4.418, 12.508], [3.428, 7.781, 17.882], [1.158, 9.436, 7.49], [10.282, 9.322, 8.296], [8.218, 3.192, 12.064], [8.136, 0.805, 18.026], [3.871, 9.848, 6.804], [2.802, 9.445, 14.185], [7.702, 5.45, 6.756], [3.859, 0.189, 9.667], [6.684, 6.191, 10.985], [1.157, 4.88, 11.573], [7.451, 7.374, 11.814], [4.292, 7.289, 11.057], [6.956, 3.073, 13.11], [6.388, 6.367, 6.556], [1.016, 1.232, 12.389], [8.786, 3.986, 9.149], [4.925, 8.612, 6.634], [10.226, 4.615, 9.429], [4.45, 1.598, 9.126], [5.206, 7.167, 7.317], [0.769, 7.785, 11.651], [5.641, 7.363, 8.882], [8.546, 9.056, 5.716], [3.949, 5.764, 14.167], [4.771, 2.083, 7.612], [7.656, 3.997, 6.021], [1.203, 4.376, 10.018], [1.164, 9.407, 5.878], [3.706, 4.853, 8.212], [9.131, 0.048, 6.119], [4.744, 5.012, 9.494], [3.899, 6.18, 7.277], [1.44, 2.763, 10.102], [9.299, 10.493, 7.749], [6.543, 2.132, 14.389], [1.28, 8.844, 14.177], [5.416, 5.623, 13.563], [9.624, 7.906, 7.836], [10.045, 8.687, 11.2], [2.934, 6.806, 13.566], [10.014, 0.762, 12.866], [4.863, 9.9, 10.625], [0.422, 7.996, 5.47], [2.509, 0.444, 10.488], [7.975, 3.458, 10.469], [5.325, 6.394, 10.138], [3.931, 3.467, 7.381], [6.352, 2.299, 7.48], [4.395, 0.877, 6.569], [0.125, 0.099, 5.412], [2.744, 9.601, 5.619], [7.232, 2.554, 15.809], [2.035, 1.774, 11.224], [9.46, 7.758, 6.2], [8.055, 6.935, 13.226], [7.792, 2.586, 6.826], [8.871, 6.288, 5.98], [10.096, 0.693, 14.462], [8.99, 1.782, 12.187], [6.312, 8.519, 12.167], [8.246, 1.367, 5.837], [4.764, 8.711, 11.717], [8.867, 2.793, 8.038], [3.726, 9.217, 12.876], [2.251, 5.004, 8.911], [7.91, 5.144, 8.361], [0.183, 4.728, 12.934], [3.472, 9.816, 8.392], [10.467, 9.486, 9.86], [2.353, 2.524, 14.0], [8.482, 9.36, 15.833], [1.555, 9.507, 23.585], [3.592, 9.111, 15.589], [0.695, 9.574, 16.775], [8.415, 9.463, 19.848], [5.028, 1.987, 17.479], [6.798, 6.009, 23.587], [3.278, 9.445, 19.973], [3.177, 2.53, 19.775], [1.87, 7.757, 21.768], [9.613, 9.512, 23.535], [9.609, 6.016, 23.542], [5.755, 9.725, 19.246], [0.438, 9.54, 19.592], [5.65, 0.759, 23.156], [4.4, 4.266, 21.575], [8.242, 6.012, 22.065], [4.203, 6.001, 15.823], [4.7, 7.844, 19.451], [4.4, 0.759, 21.57], [7.125, 4.261, 21.772], [7.123, 2.597, 17.819], [7.124, 0.76, 21.771], [3.26, 6.02, 19.968], [4.356, 6.019, 23.533], [8.772, 5.977, 19.883], [8.351, 4.181, 18.062], [5.654, 4.261, 23.159], [1.904, 9.196, 18.239], [7.124, 7.761, 21.774], [4.148, 0.668, 16.145], [1.873, 0.759, 21.768], [9.652, 0.761, 21.581], [9.612, 2.51, 23.536], [6.798, 9.511, 23.587], [1.87, 4.263, 21.762], [2.988, 9.508, 22.051], [4.357, 9.512, 23.525], [9.673, 0.747, 19.442], [9.735, 7.827, 19.51], [0.407, 0.759, 23.162], [9.651, 4.263, 21.582], [5.649, 7.76, 23.16], [2.766, 0.558, 14.502], [0.408, 4.26, 23.163], [5.971, 7.704, 17.706], [0.405, 7.758, 23.166], [0.925, 7.218, 18.553], [1.554, 6.006, 23.586], [5.828, 6.022, 19.603], [1.554, 2.513, 23.579], [4.913, 2.284, 14.855], [0.621, 1.589, 18.498], [4.522, 0.89, 19.409], [2.99, 6.01, 22.054], [8.24, 9.511, 22.064], [4.357, 2.511, 23.524], [4.722, 4.298, 19.497], [6.798, 2.51, 23.583], [3.226, 0.272, 17.873], [5.936, 10.197, 16.484], [8.242, 2.51, 22.062], [7.301, 5.967, 17.935], [2.989, 2.512, 22.049], [5.869, 2.554, 19.664], [8.734, 2.52, 19.963], [9.652, 7.758, 21.581], [5.779, 4.379, 17.66], [4.301, 3.842, 16.294], [7.318, 9.407, 17.864], [4.399, 7.759, 21.572], [4.686, 7.751, 16.307], [3.116, 2.5, 12.18], [3.174, 4.439, 17.954], [9.665, 9.781, 12.344], [1.291, 7.291, 13.212], [0.295, 6.044, 13.813], [6.838, 6.425, 14.436], [1.941, 5.73, 18.718], [8.659, 7.904, 10.884], [5.962, 8.04, 14.907], [6.913, 9.61, 14.889], [3.316, 4.268, 14.441], [8.486, 7.71, 17.966], [6.729, 0.598, 13.911], [1.929, 2.798, 18.244], [10.18, 9.75, 15.407], [0.771, 4.294, 18.863], [2.701, 2.504, 16.352], [7.348, 5.824, 16.034], [9.528, 4.207, 19.571]]}, "structure_after_r2SCAN": {"cell_angstrom": [10.5, 10.5, 29.0], "elements": "O O O O Si Si O Si Si Si Si O O Si O O O O Si O O O Si O O O Si Si O Si Si Si Si O O O O Si O O O Si O Si O O O O Si O O O O O O Si Si O Si O O O O O Si O O O O Si O O Hf O O O O O O O O O O O O O O Hf O Hf O Hf O O Hf O O O O O Hf Hf O Hf O O O O O Hf O Hf Hf Hf O Hf O Hf O Hf O O O O O O Hf Hf Hf O Hf O O O Hf Hf Hf O O O O Hf Hf O Ga O O O Al O Ga Ga O O Ga O O O Ga Al O O O Ga", "tags": "11100110101111110100100100100100010101110111101110000011010011101010010111211112112221122211221212112121222222211222121212121112221211212112111211111111111111111111", "positions_angstrom": [[0.914, 3.527, 13.869], [9.332, 4.388, 12.541], [3.888, 7.741, 17.851], [1.158, 9.436, 7.49], [10.282, 9.322, 8.296], [8.406, 3.165, 12.066], [8.6, 0.735, 17.974], [3.871, 9.848, 6.804], [3.067, 9.435, 14.202], [7.702, 5.45, 6.756], [3.916, 0.166, 9.66], [6.816, 6.181, 10.896], [1.262, 4.911, 11.571], [7.612, 7.353, 11.714], [4.424, 7.246, 11.102], [7.153, 3.03, 13.103], [6.388, 6.367, 6.556], [1.209, 1.254, 12.469], [8.786, 3.986, 9.149], [4.925, 8.612, 6.634], [10.247, 4.562, 9.464], [4.45, 1.598, 9.126], [5.206, 7.167, 7.317], [0.964, 7.834, 11.657], [5.641, 7.363, 8.882], [8.546, 9.056, 5.716], [4.193, 5.713, 14.167], [4.771, 2.083, 7.612], [7.656, 3.997, 6.021], [1.24, 4.364, 10.03], [1.164, 9.407, 5.878], [3.706, 4.853, 8.212], [9.131, 0.048, 6.119], [4.767, 5.001, 9.486], [3.899, 6.18, 7.277], [1.543, 2.765, 10.165], [9.299, 10.493, 7.749], [6.866, 2.045, 14.364], [1.534, 8.836, 14.208], [5.641, 5.561, 13.52], [9.624, 7.906, 7.836], [10.21, 8.698, 11.197], [3.127, 6.732, 13.61], [10.216, 0.744, 12.915], [4.962, 9.864, 10.566], [0.422, 7.996, 5.47], [2.628, 0.435, 10.57], [8.059, 3.435, 10.502], [5.405, 6.361, 10.121], [3.931, 3.467, 7.381], [6.352, 2.299, 7.48], [4.395, 0.877, 6.569], [0.125, 0.099, 5.412], [2.744, 9.601, 5.619], [7.636, 2.455, 15.74], [2.194, 1.795, 11.272], [9.46, 7.758, 6.2], [8.255, 6.9, 13.103], [7.792, 2.586, 6.826], [8.871, 6.288, 5.98], [10.368, 0.658, 14.512], [9.208, 1.774, 12.223], [6.494, 8.515, 12.076], [8.246, 1.367, 5.837], [4.933, 8.689, 11.673], [8.867, 2.793, 8.038], [3.94, 9.183, 12.875], [2.251, 5.004, 8.911], [7.91, 5.144, 8.361], [0.345, 4.75, 12.96], [3.472, 9.816, 8.392], [10.559, 9.514, 9.85], [2.534, 2.511, 14.046], [8.855, 9.256, 15.784], [2.119, 9.436, 23.542], [3.918, 9.07, 15.563], [1.047, 9.517, 16.803], [8.918, 9.385, 19.791], [5.475, 1.896, 17.452], [7.362, 5.938, 23.545], [3.786, 9.367, 19.934], [3.687, 2.451, 19.755], [2.434, 7.686, 21.726], [10.177, 9.441, 23.493], [10.173, 5.945, 23.5], [6.248, 9.651, 19.189], [0.93, 9.456, 19.598], [6.214, 0.688, 23.114], [4.964, 4.195, 21.532], [8.806, 5.942, 22.023], [4.549, 5.955, 15.806], [5.196, 7.783, 19.395], [4.964, 0.688, 21.528], [7.689, 4.19, 21.73], [7.583, 2.521, 17.739], [7.688, 0.69, 21.729], [3.777, 5.965, 19.923], [4.92, 5.948, 23.491], [9.309, 5.9, 19.862], [8.81, 4.112, 18.015], [6.218, 4.19, 23.117], [2.35, 9.151, 18.212], [7.688, 7.69, 21.732], [4.539, 0.613, 16.108], [2.437, 0.688, 21.725], [10.216, 0.69, 21.539], [10.176, 2.44, 23.494], [7.362, 9.44, 23.545], [2.434, 4.192, 21.72], [3.552, 9.438, 22.009], [4.921, 9.441, 23.482], [10.16, 0.663, 19.392], [10.216, 7.744, 19.456], [0.971, 0.688, 23.12], [10.215, 4.192, 21.54], [6.213, 7.689, 23.118], [3.054, 0.541, 14.524], [0.972, 4.189, 23.121], [6.423, 7.627, 17.62], [0.969, 7.687, 23.124], [1.42, 7.144, 18.539], [2.118, 5.935, 23.544], [6.343, 5.955, 19.525], [2.118, 2.442, 23.537], [5.269, 2.224, 14.857], [1.146, 1.474, 18.496], [5.028, 0.82, 19.351], [3.554, 5.94, 22.012], [8.804, 9.44, 22.022], [4.921, 2.44, 23.482], [5.247, 4.24, 19.447], [7.362, 2.439, 23.541], [3.675, 0.213, 17.853], [6.324, 10.104, 16.44], [8.806, 2.439, 22.02], [7.757, 5.894, 17.784], [3.553, 2.441, 22.007], [6.388, 2.495, 19.599], [9.274, 2.45, 19.921], [10.216, 7.687, 21.539], [6.236, 4.301, 17.567], [4.702, 3.793, 16.25], [7.792, 9.331, 17.784], [4.963, 7.688, 21.53], [5.07, 7.716, 16.265], [3.279, 2.527, 12.224], [3.662, 4.363, 17.957], [9.85, 9.768, 12.38], [1.514, 7.286, 13.191], [0.451, 6.094, 13.801], [7.104, 6.336, 14.34], [2.435, 5.659, 18.69], [8.841, 7.904, 10.832], [6.296, 7.972, 14.846], [7.277, 9.52, 14.84], [3.594, 4.208, 14.473], [8.949, 7.619, 17.913], [7.044, 0.515, 13.88], [2.408, 2.728, 18.248], [10.572, 9.671, 15.392], [1.262, 4.222, 18.834], [3.099, 2.453, 16.366], [7.756, 5.737, 15.894], [10.017, 4.145, 19.519]]}, "run_times": ["melt and quench of 2 cells with the learned potential PET-MAD, 64 runs (164 atoms): 2,758 to 4,999 s each on 4 vCPUs (AMD EPYC, Intel Xeon).", "r²SCAN relaxation, 128 runs (164 atoms): 114 to 558 s each on 16 vCPUs (AMD EPYC, Intel Xeon).", "HSE06 single point, 4 runs (164 atoms): 427 to 525 s each on 16 vCPUs (AMD EPYC)."]}